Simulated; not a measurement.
{"material": "amorphous SiO₂/largely crystalline HfO₂ with an oxide layer of 75% P and 25% Pa", "family": "dipole layers between amorphous silica and largely crystalline hafnia", "design": {"dopant": "P", "codopant": "Pa", "share": 25}, "added_cations_1e14_per_cm2": {"P": 5.44, "Pa": 1.81}, "method": "Learned potentials made this structure. NEP89 quenched the two films, and PET-MAD relaxed them, and then, with every mass set to 25 u, melted the middle of the stack at 5000 K, held it at 3200 K for 4.5 ps, cooled it to 1400 K in 9 ps and then to 100 K, and relaxed it. r²SCAN at 500 eV (PAW, Γ point, dipole correction) then relaxed it for up to 12 steps, towards 0.12 eV/Å. Atoms tagged 0 stayed where the potentials put them, and those tagged 2 moved as one body. The undoped stacks' and crystalline oxides' values were calculated beforehand in the DFT code, with the same PAW files. A threshold shift is the vacuum step of a blank, which is the same stack with a layer of HfO₂, less this stack's. In trials with P alone, no chain of bonds joined the silica to the hafnia in 3 of 16 cells. The shift of such a cell is that of two separate faces with the oxide between them, and not of a bonded gate stack.", "check_against_measurements": "This method missed its check: for six elements, differences between mean shifts were 0.32 V off, where 0.25 was allowed and predicting no change gives 0.44. That supports a large change's direction, and not its size. The other quantities are unchecked. No measured shift was compared for P. No measured shift was compared for Pa.", "limits": "There is no silicon channel, gate metal or fixed charge, and the layer was put at the interface by hand. The potentials have no explicit long-range electrostatics. PET-MAD's energies favour large dipoles more than r²SCAN's do, so it probably exaggerates differences between layers. The slab's free faces can set its gap. The melt's height is fixed by an assumed volume for each oxide, which the added thickness mostly repeats.", "note": "This is one small glass. Its step scatters from glass to glass by 0.6 to 1.2 V, depending on the layer, so only the mean of many is a prediction. A state's shares are as the DFT code divides it among the atoms, and another division would give other shares.", "zero_of_the_shifts": "The blank only adds HfO₂ to HfO₂, which should shift nothing, yet its vacuum step lies 0.26 ± 0.05 V from that of the stack with no layer, for an unknown cause. So the zero of these shifts is unsure by about that much, and those from the blank were mostly more negative than the measured ones.", "threshold_shift_of_all_cells_V": {"mean": -0.594, "standard_error": 0.094, "cells": 126, "mean_from_the_stack_with_no_layer": -0.326}, "r2SCAN": {"vacuum_step_hafnia_less_silica_eV": -1.899, "slab_gap_eV": 2.678, "highest_filled_state_shares": {"Si": 0.0, "O": 0.94, "Hf": 0.06, "Pa": 0.0, "P": 0.0}, "lowest_empty_state_shares": {"Si": 0.0, "O": 0.08, "Hf": 0.0, "Pa": 0.91, "P": 0.0}, "threshold_shift_V": -0.405, "largest_force_left_eV_per_angstrom": 0.083, "dopants": {"P": {"effective_coordination_number": 3.94, "oxygen_bond_angstrom": 1.537, "share_of_its_oxygens_on_Si": 0.25, "share_of_its_oxygens_on_Hf": 0.54}, "Pa": {"effective_coordination_number": 5.29, "oxygen_bond_angstrom": 2.166, "share_of_its_oxygens_on_Si": 0.09, "share_of_its_oxygens_on_Hf": 0.45}}, "Si_O_Si_bridges": 44, "oxygens_on_one_Si": 8, "O_O_bonds": 0}, "structure_from_the_learned_potentials": {"cell_angstrom": [10.5, 10.5, 30.0], "elements": "Si O Si Si Si O O Si O O Si O O O O O Si O Si O O O O Si O Si Si O O O O Si O O O Si Si Si O O O Si Si Si Si O Si O O O O O O Si O O Si O O O O O O O O O Si O O Si O O Hf Hf O O O O Hf O Hf O O O O O O O Hf O O O O Hf Hf O O O Hf Hf O O Hf Hf O O O Hf O O O O O O O Hf Hf O Hf O O O O O O O O Hf O Hf O Hf Hf O O Hf O Hf O Hf O Hf Hf O O O O O O O Pa P P P O O O O O O O O O O P P O Pa O P O O", "tags": "0001010000011000011101010110001101000011101101101010110000110100111010112122212111221112112122221221222122112211222122111122111212112112212211111111111111111111111111111111", "positions_angstrom": [[4.517, 4.554, 6.056], [3.075, 4.313, 6.75], [4.161, 9.939, 6.073], [7.777, 6.493, 11.793], [8.043, 7.101, 6.139], [4.21, 0.849, 10.081], [4.951, 3.144, 5.4], [3.866, 0.668, 8.554], [1.1, 3.578, 8.416], [8.564, 9.489, 8.505], [5.426, 1.963, 6.417], [7.024, 10.214, 10.287], [5.288, 3.407, 10.42], [9.339, 2.092, 8.144], [1.422, 2.11, 6.309], [8.844, 5.83, 5.542], [1.598, 0.598, 6.89], [4.75, 6.761, 18.583], [4.486, 2.129, 11.042], [7.919, 7.637, 10.591], [9.036, 8.365, 6.201], [3.753, 5.13, 11.446], [6.899, 2.22, 6.982], [10.346, 9.644, 12.407], [2.257, 0.732, 8.368], [5.261, 5.029, 10.768], [8.271, 9.167, 10.073], [7.51, 6.721, 7.636], [4.508, 1.939, 7.771], [8.569, 0.456, 6.248], [1.472, 9.76, 12.474], [8.876, 1.718, 13.156], [5.689, 4.797, 7.163], [5.367, 8.312, 14.25], [2.621, 10.382, 5.854], [6.006, 6.187, 7.935], [9.541, 4.578, 6.258], [8.461, 1.982, 6.763], [5.462, 1.354, 12.076], [5.511, 5.937, 9.445], [9.629, 3.148, 12.97], [9.264, 9.726, 7.037], [2.633, 4.125, 12.13], [2.279, 9.294, 13.804], [1.624, 3.633, 6.863], [3.045, 7.928, 13.37], [6.898, 8.644, 13.79], [5.227, 0.574, 5.602], [6.627, 5.348, 11.621], [0.638, 4.596, 5.999], [1.106, 4.511, 11.694], [5.017, 7.252, 7.215], [9.877, 0.442, 13.246], [6.77, 0.503, 11.681], [9.304, 4.631, 7.892], [4.519, 5.859, 5.065], [5.155, 7.275, 5.588], [0.322, 10.137, 7.082], [7.569, 7.293, 13.222], [7.986, 1.557, 11.832], [6.736, 7.377, 5.204], [5.056, 7.42, 11.938], [4.384, 8.617, 5.167], [4.37, 9.854, 7.713], [9.613, 9.561, 10.978], [9.662, 3.546, 10.332], [10.01, 4.229, 11.767], [8.979, 3.137, 5.741], [2.443, 8.792, 18.429], [10.008, 3.449, 8.777], [3.072, 2.626, 11.642], [9.163, 5.612, 11.922], [3.777, 2.958, 23.415], [2.079, 9.022, 20.45], [9.02, 1.547, 22.929], [3.779, 1.586, 24.889], [2.03, 4.076, 23.112], [8.506, 0.509, 16.638], [0.278, 2.961, 23.41], [4.477, 0.058, 18.496], [5.196, 10.291, 20.361], [4.642, 3.849, 18.61], [5.526, 1.547, 22.929], [3.775, 6.845, 24.86], [1.22, 0.256, 19.623], [0.143, 8.723, 21.186], [7.368, 7.748, 21.35], [2.032, 9.332, 23.101], [5.516, 6.943, 20.741], [4.181, 5.452, 21.059], [7.278, 4.406, 24.933], [3.6, 3.061, 21.27], [3.774, 4.403, 24.935], [0.281, 8.216, 23.381], [5.526, 5.554, 24.498], [9.026, 4.073, 23.118], [9.528, 8.82, 18.265], [3.783, 9.642, 24.919], [9.03, 0.291, 24.506], [9.235, 6.801, 17.577], [5.525, 4.074, 23.123], [0.28, 4.406, 24.927], [7.28, 8.212, 23.385], [2.714, 5.56, 15.112], [0.277, 6.846, 24.853], [5.523, 6.801, 22.907], [3.331, 0.19, 21.02], [8.754, 5.502, 21.05], [5.535, 9.33, 23.104], [2.03, 6.805, 22.902], [9.228, 0.432, 19.634], [5.258, 8.557, 16.868], [7.275, 1.588, 24.89], [0.282, 9.643, 24.919], [0.279, 1.587, 24.88], [7.774, 1.647, 20.348], [3.782, 8.213, 23.382], [7.275, 6.846, 24.861], [5.398, 3.795, 20.526], [9.528, 7.517, 15.592], [7.312, 3.287, 21.387], [0.638, 6.38, 17.546], [9.022, 6.802, 22.903], [7.284, 9.643, 24.924], [5.757, 1.726, 20.096], [4.074, 8.399, 21.144], [7.216, 10.276, 20.89], [2.029, 5.554, 24.491], [9.014, 6.85, 19.625], [7.275, 2.96, 23.416], [0.758, 3.003, 21.269], [8.836, 8.884, 20.269], [9.027, 5.554, 24.493], [1.118, 8.811, 14.924], [6.69, 5.379, 20.281], [5.532, 0.292, 24.508], [2.033, 1.549, 22.927], [2.015, 5.181, 21.143], [9.03, 9.331, 23.101], [2.033, 0.292, 24.505], [4.399, 6.047, 14.078], [2.129, 1.805, 20.605], [2.432, 6.78, 18.141], [3.255, 10.247, 14.608], [7.892, 1.493, 14.47], [8.776, 4.747, 17.425], [2.045, 6.996, 20.175], [10.145, 2.626, 17.831], [7.093, 7.02, 17.474], [10.041, 8.197, 13.206], [3.661, 10.044, 16.747], [8.991, 3.531, 18.319], [7.43, 0.42, 15.564], [0.117, 7.646, 14.57], [2.61, 2.381, 18.571], [7.742, 2.628, 18.514], [2.602, 4.146, 13.731], [3.02, 7.168, 16.264], [7.631, 9.427, 15.03], [6.909, 9.802, 12.716], [0.162, 5.544, 21.448], [0.912, 6.357, 14.397], [6.001, 0.639, 15.932], [9.306, 4.013, 19.749], [3.169, 3.752, 18.218], [5.84, 7.695, 17.964], [1.648, 0.397, 16.738], [10.41, 0.364, 17.841], [6.17, 8.557, 19.249], [4.516, 7.369, 13.303], [2.96, 4.297, 16.782], [2.345, 4.768, 19.085]]}, "structure_after_r2SCAN": {"cell_angstrom": [10.5, 10.5, 30.0], "elements": "Si O Si Si Si O O Si O O Si O O O O O Si O Si O O O O Si O Si Si O O O O Si O O O Si Si Si O O O Si Si Si Si O Si O O O O O O Si O O Si O O O O O O O O O Si O O Si O O Hf Hf O O O O Hf O Hf O O O O O O O Hf O O O O Hf Hf O O O Hf Hf O O Hf Hf O O O Hf O O O O O O O Hf Hf O Hf O O O O O O O O Hf O Hf O Hf Hf O O Hf O Hf O Hf O Hf Hf O O O O O O O Pa P P P O O O O O O O O O O P P O Pa O P O O", "tags": "0001010000011000011101010110001101000011101101101010110000110100111010112122212111221112112122221221222122112211222122111122111212112112212211111111111111111111111111111111", "positions_angstrom": [[4.517, 4.554, 6.056], [3.075, 4.313, 6.75], [4.161, 9.939, 6.073], [7.956, 6.721, 11.872], [8.043, 7.101, 6.139], [4.23, 0.969, 10.074], [4.951, 3.144, 5.4], [3.866, 0.668, 8.554], [1.1, 3.578, 8.416], [8.564, 9.489, 8.505], [5.426, 1.963, 6.417], [7.202, 10.41, 10.304], [5.495, 3.483, 10.537], [9.339, 2.092, 8.144], [1.422, 2.11, 6.309], [8.844, 5.83, 5.542], [1.598, 0.598, 6.89], [5.134, 7.593, 18.608], [4.607, 2.208, 11.06], [8.098, 7.847, 10.678], [9.036, 8.365, 6.201], [3.956, 5.288, 11.465], [6.899, 2.22, 6.982], [10.6, 9.985, 12.317], [2.257, 0.732, 8.368], [5.46, 5.116, 10.83], [8.431, 9.34, 10.106], [7.51, 6.721, 7.636], [4.508, 1.939, 7.771], [8.569, 0.456, 6.248], [1.718, 10.214, 12.447], [9.044, 2.028, 13.054], [5.689, 4.797, 7.163], [5.666, 8.671, 14.246], [2.621, 10.382, 5.854], [6.006, 6.187, 7.935], [9.541, 4.578, 6.258], [8.461, 1.982, 6.763], [5.564, 1.365, 12.077], [5.633, 5.966, 9.47], [9.819, 3.434, 12.946], [9.264, 9.726, 7.037], [2.811, 4.31, 12.135], [2.568, 9.8, 13.781], [1.624, 3.633, 6.863], [3.366, 8.474, 13.31], [7.222, 8.959, 13.859], [5.227, 0.574, 5.602], [6.773, 5.591, 11.704], [0.638, 4.596, 5.999], [1.297, 4.687, 11.632], [5.017, 7.252, 7.215], [10.042, 0.757, 13.138], [6.972, 0.703, 11.685], [9.304, 4.631, 7.892], [4.519, 5.859, 5.065], [5.155, 7.275, 5.588], [0.322, 10.137, 7.082], [7.838, 7.553, 13.316], [8.079, 1.881, 11.783], [6.736, 7.377, 5.204], [5.346, 7.86, 11.884], [4.384, 8.617, 5.167], [4.37, 9.854, 7.713], [9.831, 9.81, 10.906], [9.764, 3.684, 10.339], [10.192, 4.459, 11.709], [8.979, 3.137, 5.741], [2.932, 9.669, 18.317], [10.008, 3.449, 8.777], [3.242, 2.785, 11.706], [9.348, 5.837, 11.896], [4.183, 3.887, 23.369], [2.509, 9.876, 20.36], [9.426, 2.476, 22.884], [4.185, 2.514, 24.844], [2.436, 5.005, 23.067], [8.746, 1.089, 16.628], [0.684, 3.89, 23.365], [4.914, 1.038, 18.435], [5.614, 11.201, 20.311], [5.046, 4.651, 18.576], [5.932, 2.476, 22.883], [4.181, 7.774, 24.814], [1.613, 1.094, 19.578], [0.576, 9.594, 21.15], [7.707, 8.746, 21.311], [2.438, 10.261, 23.055], [5.926, 7.846, 20.7], [4.585, 6.345, 21.04], [7.684, 5.335, 24.888], [3.956, 3.983, 21.215], [4.18, 5.332, 24.89], [0.687, 9.144, 23.336], [5.932, 6.483, 24.453], [9.432, 5.002, 23.073], [9.898, 9.69, 18.278], [4.19, 10.57, 24.874], [9.436, 1.22, 24.461], [9.544, 7.671, 17.608], [5.932, 5.002, 23.077], [0.686, 5.335, 24.882], [7.686, 9.141, 23.34], [3.009, 5.908, 15.047], [0.683, 7.774, 24.807], [5.929, 7.73, 22.861], [3.752, 1.07, 20.968], [9.213, 6.24, 21.02], [5.941, 10.259, 23.058], [2.436, 7.734, 22.857], [9.661, 1.332, 19.621], [5.361, 9.35, 16.856], [7.681, 2.516, 24.845], [0.688, 10.572, 24.874], [0.686, 2.516, 24.834], [8.208, 2.551, 20.336], [4.188, 9.142, 23.337], [7.681, 7.775, 24.816], [5.801, 4.7, 20.487], [9.813, 8.071, 15.545], [7.776, 4.235, 21.337], [0.947, 7.349, 17.618], [9.428, 7.731, 22.858], [7.69, 10.571, 24.879], [6.185, 2.638, 20.123], [4.47, 9.289, 21.112], [7.635, 11.193, 20.832], [2.435, 6.483, 24.446], [9.344, 7.709, 19.661], [7.681, 3.888, 23.37], [1.113, 3.866, 21.242], [9.244, 9.752, 20.285], [9.433, 6.482, 24.448], [1.432, 9.26, 14.889], [7.093, 6.281, 20.256], [5.939, 1.22, 24.462], [2.44, 2.478, 22.882], [2.461, 6.045, 21.053], [9.436, 10.26, 23.056], [2.439, 1.22, 24.459], [4.587, 6.454, 13.923], [2.493, 2.639, 20.629], [2.804, 7.661, 18.049], [3.509, 10.782, 14.62], [8.103, 1.872, 14.393], [9.114, 5.618, 17.373], [2.476, 7.85, 20.114], [10.462, 3.454, 17.665], [7.398, 7.984, 17.39], [10.367, 8.551, 13.15], [4.067, 11.101, 16.701], [9.362, 4.383, 18.223], [7.693, 0.894, 15.554], [0.434, 8.093, 14.546], [2.998, 3.179, 18.661], [8.113, 3.501, 18.48], [2.787, 4.425, 13.731], [3.398, 7.439, 16.209], [7.816, 9.867, 15.125], [7.376, 10.069, 12.737], [0.597, 6.413, 21.408], [1.198, 6.784, 14.434], [6.259, 1.218, 15.9], [9.765, 4.85, 19.638], [3.58, 4.497, 18.171], [6.121, 8.579, 17.92], [1.946, 1.194, 16.7], [10.739, 1.203, 17.818], [6.483, 9.484, 19.168], [4.789, 7.814, 13.238], [3.384, 4.643, 16.66], [2.776, 5.626, 18.91]]}, "run_times": ["melt and quench of 2 cells with the learned potential PET-MAD, 64 runs (172 atoms): 2,131 to 17,304 s each on 4 vCPUs (AMD EPYC, Intel Xeon).", "r²SCAN relaxation, 128 runs (172 atoms): 285 to 2,963 s each on 16 vCPUs (AMD EPYC, Intel Xeon).", "HSE06 single point, 4 runs (172 atoms): 396 to 627 s each on 16 vCPUs (AMD EPYC)."]}